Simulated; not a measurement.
{"formula": "CrMnCoGa", "space_group": "F-43m", "property": "plasma frequency and Fermi velocity", "method": {"name": "r²SCAN", "program": "The DFT code and BoltzTraP2 26.3.1", "known_error": "In our tests on 28 metals, its plasma frequencies missed the measured ones by 13% in the median and were mostly too high, most of all in the magnets Fe and FeSn, at 1.7 and 2.6 times the measured."}, "notes": ["BoltzTraP2 interpolated the bands from 145 irreducible k-points. The sums over the Fermi surface are at 300 K, without spin–orbit coupling. The plasma frequency is Drude's, unscreened. All electrons are taken to have one mean free path λ, which isn't calculated. Correlations that make electrons heavier are left out.", "These are the figures of the magnetic order that is given, and can change much with that order.", "The remaining notes are on the crystal's structure and ground state.", "r²SCAN can give a metal moments that are too large, or that the real one lacks, and can choose the wrong order."], "structure": {"cell": {"a": 5.902}, "sites": [["Cr", "4a", 0, 0, 0], ["Mn", "4c", 0.25, 0.25, 0.25], ["Co", "4b", 0.5, 0.5, 0.5], ["Ga", "4d", 0.75, 0.75, 0.75]], "relaxed_in": "r²SCAN", "starting_structure": "a calculated one from the Alexandria database"}, "values": {"plasma_frequency_eV": 4.31, "rms_fermi_velocity_1e5_m_per_s": 5.09, "resistivity_times_mean_free_path_1e-16_ohm_m2": 13.9, "spin_polarisation_of_current_percent": 83}, "ground_state": {"method": "r²SCAN", "program": "dft", "energy_above_hull_meV_per_atom": 0, "magnetic_order": "ferrimagnetic"}, "notes_on_the_results": {"notes": ["The mean plasma frequency is 4.13 eV for the majority spin and 1.25 eV for the minority spin, which add in squares. In these sums the two spins have 0.29 and 0.07 states per eV and atom, with root-mean-square velocities of 5.40 and 3.40 × 10⁵ m/s. With one relaxation time, the current's spin polarisation is 83%, in favour of the majority spin."]}, "run_times": {"this_property": ["r²SCAN single point with band energies, 3 runs (4 atoms, 16×16×16 k-mesh, spin-polarised): from 20 s (bands at 145 k-points) to 34 s (bands at 320 k-points) on 4 vCPUs (AMD EPYC), summing to 75 s.", "BoltzTraP2, band interpolation and Boltzmann transport, 2 runs (4 atoms, 6 bands): 14 s (56 irreducible k-points) and 14 s (145 irreducible k-points) on 4 vCPUs (AMD EPYC).", "Together these used 6.9 vCPU-minutes."]}}